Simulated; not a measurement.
{"step": "CH3CH(CH3)NCHCHNC(CH3)CH3* → CH3CH(CH3)NCHCHNC(CH2)CH3* + H*", "face": "NiSi(111)", "about": "Part of a network of reactions for the thermal atomic layer deposition of NiSi on itself. The slab was cut from the crystal at rev-vdW-DF2's lattice (a = 5.156, b = 3.364, c = 5.600 Å), and is 8.2 Å thick, with its lowest 57% of atoms held and Ni and Si outermost. In rev-vdW-DF2 it had the lowest surface energy, by only 1 to 3%, of 39 endings of 9 low-index faces that aren't polar, each in its smallest cell, at chemical potentials midway between those of the film's equilibria with its two neighbouring solids. In rev-vdW-DF2's tests of this slab with Cl, CO and an adatom, a finer k-mesh than the energies' moved an energy of adsorption by up to 0.01 eV (0.8%), a wider cell (where the site was the same) by 0.009 eV (0.7%), and more held layers by 0.03 eV (2.3%), where the percentages are of those energies' mean size.", "method": "Plane-wave PAW DFT in our DFT code. rev-vdW-DF2 made the structures and vibrations, from starts that learned potentials proposed, and r²SCAN+rVV10, optB88-vdW and RPBE are single points on those structures. optB88-vdW is close kin to rev-vdW-DF2, so their agreement shows little, and RPBE has no dispersion, so it binds large fragments too weakly. A star marks what is adsorbed. Each fragment is alone in its cell on a clean face, where a film that grows is crowded and rough. Energies are electronic, with no zero-point energy unless they say so. The slab is Ni56Si64, with its lowest 68 atoms held, in a cell of 1.54 nm² by 27.5 Å, with a dipole correction. Its k-mesh is 2×2 shifted for structures and 3×3 shifted for energies, which are extrapolated from a Gaussian smearing of 0.2 eV. Each energy had a search for lower electronic states. rev-vdW-DF2's also tested for a magnet, and the other methods have spin only where it found one. Wavenumbers are with the slab held still, so by the reduced mass the stretch of a bond to one of its atoms is too low, by up to about half where that atom is much the lighter. Reactants and products are each at their lowest found, and apart, from runs that aren't among those timed here. Atoms count as bonded within 1.22 times the sum of their covalent radii plus 0.1 Å, and hollows of different stacking aren't told apart.", "search": "The learned potential PET-MAD began 18 scans and 40 guesses with the bonds half made, and refined the lowest, which it also tried at 24 other places. Another learned potential climbed from 32 copies of the lowest tops. DFT tried 3 of the lowest paths, and a lower one may exist. Moves between sites and conformers are taken to be faster than the step. One calculator jumped between all these structures, which is the likely cause of any warning on its trajectory's energy.", "known_errors": ["Against 15 barriers of small molecules on Ru, Rh, Ir and NiAl, derived from measurements (three are those of functionals that match molecular beams, one of them RPBE), the mean absolute error was 0.41 eV (46% of the mean size) in rev-vdW-DF2, 0.50 (55%) in r²SCAN+rVV10, 0.35 (39%) in optB88-vdW and 0.16 (18%) in RPBE. On average rev-vdW-DF2 put the 7 from the gas 0.56 eV (77%) too low, the 5 splittings on the surface 0.29 eV (31%) too low and the 3 recombinations 0.28 eV (22%) too high. In rev-vdW-DF2, 29 differences between them of over 0.2 eV (0.87 on average) were 58% off, and 86% had the right sign. So rev-vdW-DF2 missed our pass mark (0.2 eV and 25%, with differences under 50% off and 85% right in sign). RPBE met it. Trends between faces are barely tested. No measured case had a halogen, a precursor or a large ligand, or was on Mo or a silicide.", "A random 162 steps were searched again on PET-MAD alone, about three times as hard and from another seed. In rev-vdW-DF2 its top was over 0.1 eV lower (about 14% of a typical barrier) in 24, and that much higher in 11. Only 10 of the lower ones were converged saddles that lead to the products, and those were at most 0.5 eV lower.", "As a test of the program alone, VASP made r²SCAN+rVV10 single points on the same structures for 1099 steps of smaller fragments without spin. Its barriers differed from our DFT code's by a mean 0.004 eV (0.6% of their mean size), and by at most 0.03."], "outcome": "The top is a saddle that was converged on DFT's forces, with a negative curvature along its mode. DFT relaxations from its two sides gave the structures before and after it. Those could stop at 0.05 eV/Å, so either may be a shelf and no true minimum.", "top_above_the_reactants_eV": {"rev-vdW-DF2": 0.88, "r²SCAN+rVV10": 1.0, "optB88-vdW": 0.81, "RPBE": 0.78, "range": "0.22 eV, 25% of their mean size (0.19 eV without RPBE)"}, "reaction_energy_eV": {"rev-vdW-DF2": -0.84, "r²SCAN+rVV10": -0.91, "optB88-vdW": -0.93, "RPBE": -0.84, "range": "0.09 eV, 10% of their mean size (0.09 eV without RPBE)", "signs": "agree"}, "rates": {"about": "By transition-state theory, at kT/h over the highest in free energy of the top and the two sides, with no tunnelling, diffusion or count of equivalent paths. Where two fragments meet, a constant is per site, and is to be multiplied by both coverages. The adsorbate's atoms vibrate harmonically on a rigid slab, with imaginary modes and those under 50 cm⁻¹ raised to that, which understates the entropy of what is loosely bound.", "°C": [200, 300, 400], "forward": {"rev-vdW-DF2_zero_point_change_to_the_top_eV": -0.14, "rev-vdW-DF2_prefactor_over_the_top_at_300_°C_per_s": "7.7e+12", "log10_rate_constant_per_s": {"rev-vdW-DF2": [5.0, 6.4, 7.4], "r²SCAN+rVV10": [3.7, 5.3, 6.5], "optB88-vdW": [5.7, 7.0, 7.9], "RPBE": [6.0, 7.2, 8.1], "range": [2.3, 1.9, 1.6], "range_without_RPBE": [2.0, 1.7, 1.4]}}, "backward": {"rev-vdW-DF2_zero_point_change_to_the_top_eV": -0.05, "rev-vdW-DF2_prefactor_over_the_top_at_300_°C_per_s": "3.0e+13", "log10_rate_constant_per_s": {"rev-vdW-DF2": [-4.3, -1.2, 1.1], "r²SCAN+rVV10": [-6.4, -2.8, -0.4], "optB88-vdW": [-4.6, -1.4, 0.9], "RPBE": [-3.3, -0.3, 1.8], "range": [3.1, 2.5, 2.2], "range_without_RPBE": [2.1, 1.6, 1.5]}}}, "in_rev-vdW-DF2": {"apart": {"CH3CH(CH3)NCHCHNC(CH3)CH3*": "N to 1 Si; C to 1 Si (×2); N to 1 Ni and 1 Si", "CH3CH(CH3)NCHCHNC(CH2)CH3*": "C to 1 Si (×2); N to 1 Si (×2)", "H*": "H to 1 Si"}, "along_the_path": {"before": {"eV_against_the_top_on_the_structures_mesh": -0.39, "parting_C6–H7_Å": 1.11, "bonded": "N to 1 Si (×2); C to 1 Si"}, "top": {"eV_against_the_top_on_the_structures_mesh": 0.0, "parting_C6–H7_Å": 1.47, "bonded": "H to 1 Si; N to 1 Si (×2); C to 1 Si"}, "after": {"eV_against_the_top_on_the_structures_mesh": -0.61, "parting_C6–H7_Å": 3.06, "bonded": "H to 1 Si; N to 1 Si (×2); C to 1 Si"}}, "at_the_top": {"bonds_to_the_slab_Å": {"H7–Si(s)": [1.71], "N10–Si(s)": [1.82], "C11–Si(s)": [2.01], "N15–Si(s)": [1.87]}, "own_bonds_Å": {"C1–C5": 1.5, "C5–C6": 1.4, "C5–N10": 1.38, "N10–C11": 1.46, "C11–C13": 1.47, "C13–N15": 1.31, "N15–C16": 1.5, "C16–C18": 1.53, "C16–C22": 1.52}, "bader_charge_e": -1.55, "bader_charges_e": {"C1": 0.02, "C5": 0.41, "C6": -0.07, "N10": -1.38, "C11": -0.16, "C13": 0.57, "N15": -1.39, "C16": 0.29, "C18": 0.03, "C22": 0.01}, "work_function_eV": {"clean": 4.92, "with_it": 3.7}, "largest_move_of_a_slab_atom_Å": 0.29, "wavenumbers_cm-1": "1042i 41 50 65 97 125 155 164 214 232 234 244 254 271 279 316 350 397 443 462 486 499 573 596 658 682 812 832 843 868 907 923 933 949 998 1003 1008 1044 1090 1119 1133 1157 1161 1223 1283 1296 1303 1332 1347 1349 1364 1367 1381 1427 1427 1431 1434 1446 1451 1493 1508 2873 2913 2935 2939 2963 2985 3002 3005 3009 3014 3016 3033 3034 3093", "structure_Å": "C1 0.00 0.00 3.43; H2 -0.53 0.83 2.93; H3 -0.72 -0.52 4.08; H4 0.77 0.45 4.08; C5 0.58 -0.97 2.44; C6 0.21 -2.32 2.50; H7 -0.86 -2.70 1.58; H8 -0.30 -2.65 3.41; H9 0.91 -3.05 2.07; N10 1.38 -0.51 1.42; C11 2.00 0.81 1.56; H12 1.35 1.49 2.12; C13 3.33 0.84 2.17; H14 3.47 1.50 3.03; N15 4.40 0.20 1.73; C16 5.63 0.18 2.57; H17 6.46 0.09 1.84; C18 5.61 -1.08 3.43; H19 4.78 -1.05 4.15; H20 5.49 -1.98 2.80; H21 6.56 -1.17 3.98; C22 5.87 1.46 3.38; H23 5.19 1.54 4.24; H24 5.76 2.35 2.75; H25 6.89 1.44 3.76; Si(s) -1.15 -3.35 0.03; Si(s) 1.49 -1.28 -0.22; Si(s) 2.03 1.66 -0.26; Si(s) 4.63 -0.40 -0.03"}}, "notes": ["Whatever has over nine atoms other than H is in a wider cell than the rest. Each energy is taken against its own cell's clean slab."], "doubts": ["Some of these results are doubtful; see the notes after them."], "notes_on_the_results": {"doubts": ["CH3CH(CH3)NCHCHNC(CH3)CH3* moves an atom of the slab by 0.86 Å, so it doesn't simply lie on the face as that was cut."]}, "run_times": ["a search for a fragment's poses with the learned potential PET-MAD (145 atoms): 1,406 s on 16 vCPUs (AMD EPYC).", "a search for a step's saddles with the learned potential PET-MAD (145 atoms): 1,728 s on 16 vCPUs (Intel Xeon).", "rev-vdW-DF2 search for a saddle and its ends in our DFT code, with the learned potential PET-MAD choosing the steps, 2 runs (145 atoms): 1,119 to 1,126 s each on 16 vCPUs (AMD EPYC, Intel Xeon).", "rev-vdW-DF2 relaxation of a slab in our DFT code (120 atoms): 55 s on 16 vCPUs (AMD EPYC).", "rev-vdW-DF2 single point on a slab in our DFT code, with a search for lower electronic states, 3 runs (120 to 145 atoms): 36 to 685 s each on 16 vCPUs (AMD EPYC).", "r²SCAN+rVV10 single point on a slab in our DFT code, with a search for lower electronic states, 2 runs (120 to 145 atoms): 214 to 272 s each on 16 vCPUs (AMD EPYC).", "optB88-vdW single point on a slab in our DFT code, with a search for lower electronic states, 2 runs (120 to 145 atoms): 69 to 107 s each on 16 vCPUs (AMD EPYC).", "RPBE single point on a slab in our DFT code, with a search for lower electronic states, 2 runs (120 to 145 atoms): 54 to 109 s each on 16 vCPUs (AMD EPYC, Intel Xeon).", "searches for saddles and their ends with a learned potential, and not DFT (145 atoms): 26 s on one shared H100.", "rev-vdW-DF2 force constants of an adsorbate by finite differences in our DFT code, 5 runs (145 atoms): 882 to 1,427 s each on 16 vCPUs (AMD EPYC, Intel Xeon)."]}